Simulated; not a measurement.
{"formula": "CaPd3Ti4O12", "space_group": "Im-3", "property": "Seebeck coefficient against doping and temperature", "of": {"carriers": "electrons"}, "method": {"name": "Boltzmann equation at a constant relaxation time, on HSE06's bands with spin–orbit coupling, as our own script fitted them to its levels and r²SCAN's", "program": "The DFT code and BoltzTraP2 26.3.1", "known_error": "In our tests on 16 doped crystals with gaps under 1 eV in r²SCAN, it missed 66 measured coefficients by 20 μV/K in the median, and nine in ten by under 70."}, "notes": ["BoltzTraP2 interpolated the bands from 75 k-points that symmetry leaves distinct, and misses further points near the edges by about 2 meV.", "Each mass is that of one parabolic band with as many electrons and the same conductivity or Seebeck coefficient.", "While one sign of carrier conducts, the coefficient depends on how the relaxation time changes with energy, and not on its length. The second set of values has scattering in proportion to the density of states, which in doped crystals missed measurements by more, nearly always falling short, and sometimes had the wrong sign.", "Doping only moves the Fermi level in the static crystal's bands, which is crude at 10²¹ per cm³. Phonon drag and polarons are left out, and whether the crystal can be so doped or so heated isn't calculated.", "The remaining notes are on the crystal's structure and ground state.", "The measured crystal that matches it was made under high pressure, and may be only metastable at normal pressure."], "caution": "Some of these results are doubtful; see the notes after them.", "structure": {"cell": {"a": 7.494}, "sites": [["Ca", "2a", 0, 0, 0], ["Pd", "6b", 0, 0.5, 0.5], ["Ti", "8c", 0.25, 0.25, 0.25], ["O", "24g", 0, 0.179, 0.2947]], "relaxed_in": "r²SCAN", "starting_structure": "a measured one from the Crystallography Open Database"}, "values": {"net_doping_per_cm3": [1e+18, 1e+19, 1e+20, 1e+21], "seebeck_coefficient_microvolt_per_K": {"300 K": [-657, -462, -282, -137], "600 K": [-783, -585, -388, -201], "900 K": [-827, -629, -431, -236]}, "seebeck_coefficient_with_scattering_by_density_of_states_microvolt_per_K": {"300 K": [-489, -296, -139, -66], "600 K": [-664, -466, -278, -134], "900 K": [-750, -552, -357, -182]}, "conductivity_over_relaxation_time_1e18_per_ohm_m_s": {"300 K": [0.017, 0.17, 1.7, 17], "600 K": [0.016, 0.16, 1.6, 16], "900 K": [0.014, 0.14, 1.4, 14]}, "fermi_level_above_the_conduction_band_bottom_eV": {"300 K": [-0.11, -0.05, 0.02, 0.11], "600 K": [-0.3, -0.19, -0.06, 0.07], "900 K": [-0.53, -0.35, -0.17, 0.02]}, "conductivity_mass_in_electron_masses": {"300 K": [1.6, 1.6, 1.6, 1.7], "600 K": [1.8, 1.8, 1.8, 1.8], "900 K": [2.0, 2.0, 2.0, 2.0]}, "seebeck_mass_in_electron_masses": {"300 K": [3.6, 3.6, 4.1, 5.3], "600 K": [4.7, 4.7, 4.8, 4.9], "900 K": [4.4, 4.4, 4.4, 4.3]}, "highest_power_factor_over_relaxation_time_1e10_W_per_m_K2_s": {"300 K": 31, "600 K": 63, "900 K": 77}, "doping_at_that_power_factor_per_cm3": {"300 K": 1e+21, "600 K": 1e+21, "900 K": 1e+21}, "seebeck_coefficient_at_that_power_factor_microvolt_per_K": {"300 K": -137, "600 K": -201, "900 K": -236}, "gap_of_these_bands_eV": 2.12}, "ground_state": {"method": "r²SCAN", "program": "dft", "energy_above_hull_meV_per_atom": 80, "magnetic_order": "none"}, "notes_on_the_results": {"notes": ["The bands are r²SCAN's, corrected by a fit to HSE06's own levels at 34 k-points. Near the edges the fit misses a point that is left out of it by about 7 meV, on average.", "The bands have a gap of 2.12 eV, against a gap of 0.77 eV in r²SCAN with spin–orbit coupling.", "Within 0.3 eV of their bottom, the conduction bands have minima at Γ (one valley), at Γ (one valley, shared by 2 bands, 0.04 eV higher) and at H (one valley, 0.19 eV higher). Valleys with a barrier of under 15 meV between them count as one.", "The highest power factor is sought among the dopings of 10¹⁷ to 10²¹ per cm³ that give the coefficient the carriers' own sign, and leave the Fermi level within 0.5 eV of the gap. At 300, 600 and 900 K it is still rising at one of those limits.", "The remaining notes are on the crystal's structure and ground state.", "In our tests on compounds of Rh, Ir, Pd, Pt or Au with oxygen or a halogen, so narrow a gap in r²SCAN was typically 45 to 65% narrower than HSE06's, which may itself be too wide."]}, "run_times": {"this_property": ["r²SCAN+SOC single point with band energies, 4 runs (20 atoms, 5×5×5 k-mesh): from 18 s (bands at 4 k-points) to 27 s (bands at 8 k-points) on 16 vCPUs, summing to 95 s.", "Gaussian-process model of a hybrid's correction to the bands, 3 runs: 1 to 2 s each on 4 vCPUs (AMD EPYC), summing to 5 s.", "HSE06+SOC single point with band energies, 4 runs (20 atoms, 3×3×3 k-mesh, light settings): from 52 s (bands at 6 k-points) to 2.5 min (bands at 9 k-points) on 32 vCPUs, summing to 6.2 min.", "BoltzTraP2, band interpolation and Boltzmann transport (20 atoms, 15 bands, 75 irreducible k-points): 8 s on 4 vCPUs (AMD EPYC).", "BoltzTraP2, band interpolation and search for valleys (20 atoms, 15 bands, 75 irreducible k-points): 3 s on 4 vCPUs (AMD EPYC).", "Together these used 3.7 vCPU-hours."]}}